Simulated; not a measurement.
{"formula": "Pa2O4Se", "space_group": "R-3m", "property": "electric field gradients and quadrupole couplings", "method": {"name": "r²SCAN", "program": "dft", "known_error": "In our tests on 74 crystals, 83 quadrupole couplings of various elements lay typically 10% from the measured ones, and within 25% four times in five, though small ones can be far off."}, "notes": ["The gradients are for atoms at rest. Vzz is the tensor's principal value of largest size. A coupling is the size of eQVzz/h, for the isotope's tabulated quadrupole moment Q (Stone, IAEA, INDC(NDS)-0833, 2021). A site's number counts its element's sites in the structure's order. The gradients are calculated with harder PAW data than usual, which can change the gradients at elements other than Pa by about a tenth.", "Spin–orbit coupling is left out, which can move the gradients at and beside Pa. In our tests it moved some heavy elements' by next to nothing, and Bi's in Bi₂Se₃ by over half.", "The remaining notes are on the crystal's structure and ground state.", "Few compounds of Pa have been made, so a missing competing phase is likelier than usual.", "Where empty 5f levels set the gap, that in r²SCAN can be far narrower than a hybrid functional's, and we haven't tested it against measurement.", "With spin–orbit coupling a gap in r²SCAN is usually too narrow, so it needn't be nearer the real one than the gap without."], "values": {"sites": {"Pa": {"Vzz_1e21_V_per_m2": 44.7, "asymmetry": 0.0, "Vzz_axis": "along c (towards a neighbouring O)"}, "O1": {"Vzz_1e21_V_per_m2": 1.34, "asymmetry": 0.0, "isotope": "17O", "quadrupole_coupling_size_MHz": 0.826, "highest_NQR_line_MHz": 0.248}, "O2": {"Vzz_1e21_V_per_m2": -1.26, "asymmetry": 0.0, "isotope": "17O", "quadrupole_coupling_size_MHz": 0.777, "highest_NQR_line_MHz": 0.233}, "Se": {"Vzz_1e21_V_per_m2": 5.49, "asymmetry": 0.0}}}, "structure": {"cell": {"a": 3.871, "c": 23.098}, "sites": [["Pa", "6c", 0, 0, 0.2344], ["O", "6c", 0, 0, 0.1392], ["O", "6c", 0, 0, 0.4256], ["Se", "3a", 0, 0, 0]], "relaxed_in": "r²SCAN", "starting_structure": "a calculated one from the Alexandria database"}, "ground_state": {"method": "r²SCAN", "program": "dft", "energy_above_hull_meV_per_atom": 0, "magnetic_order": "none"}, "run_times": {"this_property": ["r²SCAN single point with electric field gradients (7 atoms, 400 k-points, 800 eV cutoff): 42 s on 4 vCPUs (Intel Xeon)."]}}